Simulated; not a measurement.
{"formula": "C11H10Cl2N4OZn", "space_group": "Fdd2", "property": "Raman spectrum", "method": {"name": "harmonic modes at Γ, from force constants by displacements in r²SCAN+rVV10, and Born charges and Raman tensors by perturbation theory in r²SCAN, with Placzek's formula for a powder's areas at 532 nm and 300 K, off resonance", "program": "The DFT code, with our own scripts for the modes, their symmetries and their areas", "known_error": "In our tests on 40 insulators, half of 110 measured Raman lines were met within 1.4%, and nine in ten within 7%; the line of largest area was the one that is measured strongest in 8 of 10 crystals (whose spectra we took from memory), and no efficiency was set against a measured one."}, "notes": ["Strongest means of largest area. Widths aren't calculated, and a narrow line may stand taller.", "Only a few kinds of bond are examined in naming a mode's motion, so it may also stretch others.", "Stability away from Γ wasn't calculated.", "The remaining notes are on the crystal's structure and ground state.", "The gap in r²SCAN+rVV10 is typically 20 to 30% too narrow, by our tests."], "values": {"lines_allowed_by_symmetry": 171, "strongest_line_cm-1": 72, "strongest_line_percent_of_area": 11, "strongest_line_efficiency_1e-9_per_cm_per_sr": 130, "total_efficiency_1e-9_per_cm_per_sr": 1200, "lines": [{"frequency_cm-1": 34, "symmetry": "B1", "area_percent_of_strongest": null, "kinetic_energy_and_motion": "C 60%, Cl 17%, N 16%"}, {"frequency_cm-1": 42, "symmetry": "B1", "area_percent_of_strongest": null, "kinetic_energy_and_motion": "Zn 33%, C 27%, Cl 24%"}, {"frequency_cm-1": 43, "symmetry": "B2", "area_percent_of_strongest": null, "kinetic_energy_and_motion": "C 40%, Zn 23%, N 18%; shifts C₁₁H₁₀ON₄ groups"}, {"frequency_cm-1": 56, "symmetry": "B2", "area_percent_of_strongest": 58, "kinetic_energy_and_motion": "C 79%"}, {"frequency_cm-1": 59, "symmetry": "A2", "area_percent_of_strongest": 2, "kinetic_energy_and_motion": "C 34%, Cl 23%, Zn 23%"}, {"frequency_cm-1": 67, "symmetry": "A2", "area_percent_of_strongest": 36, "kinetic_energy_and_motion": "Cl 71%, C 20%"}, {"frequency_cm-1": 70, "symmetry": "A2", "area_percent_of_strongest": 32, "kinetic_energy_and_motion": "C 72%"}, {"frequency_cm-1": 72, "symmetry": "A1", "area_percent_of_strongest": 100, "kinetic_energy_and_motion": "C 58%, Cl 26%"}, {"frequency_cm-1": 72, "symmetry": "B2", "area_percent_of_strongest": 30, "kinetic_energy_and_motion": "Cl 63%, C 16%"}, {"frequency_cm-1": 76, "symmetry": "A1", "area_percent_of_strongest": 20, "kinetic_energy_and_motion": "Cl 74%, C 21%"}, {"frequency_cm-1": 81, "symmetry": "B1", "area_percent_of_strongest": "<1", "kinetic_energy_and_motion": "Cl 62%, C 23%"}, {"frequency_cm-1": 87, "symmetry": "B2", "area_percent_of_strongest": 3, "kinetic_energy_and_motion": "C 41%, N 20%, Cl 16%"}, {"frequency_cm-1": 94, "symmetry": "B2", "area_percent_of_strongest": 2, "kinetic_energy_and_motion": "Cl 48%, C 19%, N 19%"}, {"frequency_cm-1": 100, "symmetry": "B1", "area_percent_of_strongest": 7, "kinetic_energy_and_motion": "C 52%"}, {"frequency_cm-1": 108, "symmetry": "A2", "area_percent_of_strongest": 16, "kinetic_energy_and_motion": "C 39%, Cl 24%, N 22%; bends C₁₁H₁₀ON₄ groups"}, {"frequency_cm-1": 108, "symmetry": "A1", "area_percent_of_strongest": 37, "kinetic_energy_and_motion": "C 43%, N 25%; bends C₁₁H₁₀ON₄ groups"}, {"frequency_cm-1": 112, "symmetry": "B1", "area_percent_of_strongest": 2, "kinetic_energy_and_motion": "Cl 36%, C 27%, N 24%"}, {"frequency_cm-1": 113, "symmetry": "B2", "area_percent_of_strongest": 9, "kinetic_energy_and_motion": "C 31%, Zn 22%, Cl 15%"}, {"frequency_cm-1": 120, "symmetry": "B1", "area_percent_of_strongest": "<1", "kinetic_energy_and_motion": "C 31%, Zn 27%"}, {"frequency_cm-1": 128, "symmetry": "B2", "area_percent_of_strongest": 7, "kinetic_energy_and_motion": "Cl 46%, C 27%, N 15%"}, {"frequency_cm-1": 129, "symmetry": "B1", "area_percent_of_strongest": 3, "kinetic_energy_and_motion": "Cl 47%, C 30%"}, {"frequency_cm-1": 133, "symmetry": "A1", "area_percent_of_strongest": 21, "kinetic_energy_and_motion": "Cl 62%, C 20%"}, {"frequency_cm-1": 134, "symmetry": "A2", "area_percent_of_strongest": 13, "kinetic_energy_and_motion": "Cl 74%"}, {"frequency_cm-1": 164, "symmetry": "B2", "area_percent_of_strongest": 16, "kinetic_energy_and_motion": "O 65%; bends C₁₁H₁₀ON₄ groups"}, {"frequency_cm-1": 166, "symmetry": "A2", "area_percent_of_strongest": 14, "kinetic_energy_and_motion": "C 44%, N 30%; bends C₁₁H₁₀ON₄ groups"}, {"frequency_cm-1": 169, "symmetry": "A1", "area_percent_of_strongest": 19, "kinetic_energy_and_motion": "C 43%, N 28%; bends C₁₁H₁₀ON₄ groups"}, {"frequency_cm-1": 169, "symmetry": "B1", "area_percent_of_strongest": 9, "kinetic_energy_and_motion": "O 82%; bends C₁₁H₁₀ON₄ groups"}, {"frequency_cm-1": 176, "symmetry": "A1", "area_percent_of_strongest": 10, "kinetic_energy_and_motion": "C 39%, N 35%; bends C₁₁H₁₀ON₄ groups"}, {"frequency_cm-1": 181, "symmetry": "A2", "area_percent_of_strongest": 7, "kinetic_energy_and_motion": "C 41%, N 38%; bends C₁₁H₁₀ON₄ groups"}, {"frequency_cm-1": 203, "symmetry": "B1", "area_percent_of_strongest": 4, "kinetic_energy_and_motion": "C 42%, N 26%; bends C₁₁H₁₀ON₄ groups"}, {"frequency_cm-1": 207, "symmetry": "B2", "area_percent_of_strongest": "<1", "kinetic_energy_and_motion": "C 37%, N 25%; bends C₁₁H₁₀ON₄ groups"}, {"frequency_cm-1": 211, "symmetry": "A1", "area_percent_of_strongest": 16, "kinetic_energy_and_motion": "C 43%, Zn 23%, N 15%"}, {"frequency_cm-1": 226, "symmetry": "A2", "area_percent_of_strongest": 9, "kinetic_energy_and_motion": "C 42%, Zn 20%, N 16%"}, {"frequency_cm-1": 227, "symmetry": "B1", "area_percent_of_strongest": "<1", "kinetic_energy_and_motion": "Zn 46%, C 39%"}, {"frequency_cm-1": 228, "symmetry": "B2", "area_percent_of_strongest": "<1", "kinetic_energy_and_motion": "Zn 38%, C 35%"}, {"frequency_cm-1": 250, "symmetry": "A2", "area_percent_of_strongest": 6, "kinetic_energy_and_motion": "C 69%, H 16%; bends C₁₁H₁₀ON₄ groups"}, {"frequency_cm-1": 256, "symmetry": "A1", "area_percent_of_strongest": 4, "kinetic_energy_and_motion": "C 73%; bends C₁₁H₁₀ON₄ groups"}, {"frequency_cm-1": 274, "symmetry": "A2", "area_percent_of_strongest": "<1", "kinetic_energy_and_motion": "C 55%, N 24%; bends C₁₁H₁₀ON₄ groups"}, {"frequency_cm-1": 277, "symmetry": "A1", "area_percent_of_strongest": 3, "kinetic_energy_and_motion": "C 49%, N 29%; bends C₁₁H₁₀ON₄ groups"}, {"frequency_cm-1": 304, "symmetry": "B1", "area_percent_of_strongest": 3, "kinetic_energy_and_motion": "C 39%, O 30%, N 19%; bends C₁₁H₁₀ON₄ groups"}, {"frequency_cm-1": 305, "symmetry": "B2", "area_percent_of_strongest": 2, "kinetic_energy_and_motion": "C 42%, O 28%, N 19%; bends C₁₁H₁₀ON₄ groups"}, {"frequency_cm-1": 305, "symmetry": "A1", "area_percent_of_strongest": 12, "kinetic_energy_and_motion": "Cl 78%, Zn 21%"}, {"frequency_cm-1": 307, "symmetry": "A2", "area_percent_of_strongest": "<1", "kinetic_energy_and_motion": "Cl 76%, Zn 23%"}, {"frequency_cm-1": 328, "symmetry": "B2", "area_percent_of_strongest": "<1", "kinetic_energy_and_motion": "Cl 60%, Zn 39%"}, {"frequency_cm-1": 329, "symmetry": "B1", "area_percent_of_strongest": "<1", "kinetic_energy_and_motion": "Cl 59%, Zn 40%"}, {"frequency_cm-1": 394, "symmetry": "B1", "area_percent_of_strongest": "<1", "kinetic_energy_and_motion": "C 45%, O 25%, N 18%; bends C₁₁H₁₀ON₄ groups"}, {"frequency_cm-1": 401, "symmetry": "B2", "area_percent_of_strongest": "<1", "kinetic_energy_and_motion": "C 47%, O 26%, N 16%; bends C₁₁H₁₀ON₄ groups"}, {"frequency_cm-1": 413, "symmetry": "A2", "area_percent_of_strongest": "<1", "kinetic_energy_and_motion": "C 44%, N 37%; bends C₁₁H₁₀ON₄ groups"}, {"frequency_cm-1": 421, "symmetry": "A1", "area_percent_of_strongest": 3, "kinetic_energy_and_motion": "C 46%, N 34%, H 16%; bends C₁₁H₁₀ON₄ groups"}, {"frequency_cm-1": 427, "symmetry": "B1", "area_percent_of_strongest": "<1", "kinetic_energy_and_motion": "C 59%, H 23%, N 17%; bends C₁₁H₁₀ON₄ groups"}, {"frequency_cm-1": 429, "symmetry": "B2", "area_percent_of_strongest": "<1", "kinetic_energy_and_motion": "C 59%, H 23%, N 18%; bends C₁₁H₁₀ON₄ groups"}, {"frequency_cm-1": 437, "symmetry": "A2", "area_percent_of_strongest": 1, "kinetic_energy_and_motion": "C 59%, H 23%, N 17%; bends C₁₁H₁₀ON₄ groups"}, {"frequency_cm-1": 437, "symmetry": "A1", "area_percent_of_strongest": "<1", "kinetic_energy_and_motion": "C 57%, H 21%, N 18%; bends C₁₁H₁₀ON₄ groups"}, {"frequency_cm-1": 524, "symmetry": "B1", "area_percent_of_strongest": "<1", "kinetic_energy_and_motion": "C 60%, N 19%; bends C₁₁H₁₀ON₄ groups"}, {"frequency_cm-1": 524, "symmetry": "B2", "area_percent_of_strongest": "<1", "kinetic_energy_and_motion": "C 60%, N 20%; bends C₁₁H₁₀ON₄ groups"}, {"frequency_cm-1": 535, "symmetry": "A1", "area_percent_of_strongest": 3, "kinetic_energy_and_motion": "C 58%, N 24%, H 17%; bends C₁₁H₁₀ON₄ groups"}, {"frequency_cm-1": 537, "symmetry": "A2", "area_percent_of_strongest": "<1", "kinetic_energy_and_motion": "C 58%, N 24%, H 17%; bends C₁₁H₁₀ON₄ groups"}, {"frequency_cm-1": 546, "symmetry": "B2", "area_percent_of_strongest": 1, "kinetic_energy_and_motion": "C 53%, N 38%; bends C₁₁H₁₀ON₄ groups"}, {"frequency_cm-1": 548, "symmetry": "B1", "area_percent_of_strongest": "<1", "kinetic_energy_and_motion": "C 53%, N 38%; bends C₁₁H₁₀ON₄ groups"}, {"frequency_cm-1": 613, "symmetry": "A1", "area_percent_of_strongest": "<1", "kinetic_energy_and_motion": "H 75%, N 15%; bends C₁₁H₁₀ON₄ groups"}, {"frequency_cm-1": 616, "symmetry": "A2", "area_percent_of_strongest": "<1", "kinetic_energy_and_motion": "H 79%; bends C₁₁H₁₀ON₄ groups"}, {"frequency_cm-1": 629, "symmetry": "B1", "area_percent_of_strongest": 1, "kinetic_energy_and_motion": "H 71%, N 21%; bends C₁₁H₁₀ON₄ groups"}, {"frequency_cm-1": 638, "symmetry": "B2", "area_percent_of_strongest": 2, "kinetic_energy_and_motion": "H 72%, N 22%; bends C₁₁H₁₀ON₄ groups"}, {"frequency_cm-1": 663, "symmetry": "B2", "area_percent_of_strongest": "<1", "kinetic_energy_and_motion": "C 68%, N 23%; bends C₁₁H₁₀ON₄ groups"}, {"frequency_cm-1": 664, "symmetry": "A1", "area_percent_of_strongest": 2, "kinetic_energy_and_motion": "C 70%, N 23%; bends C₁₁H₁₀ON₄ groups"}, {"frequency_cm-1": 664, "symmetry": "A2", "area_percent_of_strongest": 1, "kinetic_energy_and_motion": "C 72%, N 21%; bends C₁₁H₁₀ON₄ groups"}, {"frequency_cm-1": 667, "symmetry": "B1", "area_percent_of_strongest": 2, "kinetic_energy_and_motion": "C 65%, N 23%; bends C₁₁H₁₀ON₄ groups"}, {"frequency_cm-1": 684, "symmetry": "A2", "area_percent_of_strongest": "<1", "kinetic_energy_and_motion": "C 56%, N 27%, H 15%; bends C₁₁H₁₀ON₄ groups"}, {"frequency_cm-1": 685, "symmetry": "A1", "area_percent_of_strongest": 2, "kinetic_energy_and_motion": "C 56%, N 25%, H 18%; bends C₁₁H₁₀ON₄ groups"}, {"frequency_cm-1": 718, "symmetry": "B1", "area_percent_of_strongest": "<1", "kinetic_energy_and_motion": "C 46%, H 34%, N 19%; bends C₁₁H₁₀ON₄ groups"}, {"frequency_cm-1": 721, "symmetry": "B2", "area_percent_of_strongest": "<1", "kinetic_energy_and_motion": "C 47%, H 32%, N 20%; bends C₁₁H₁₀ON₄ groups"}, {"frequency_cm-1": 728, "symmetry": "A1", "area_percent_of_strongest": "<1", "kinetic_energy_and_motion": "C 45%, H 36%, N 18%; bends C₁₁H₁₀ON₄ groups"}, {"frequency_cm-1": 728, "symmetry": "A2", "area_percent_of_strongest": "<1", "kinetic_energy_and_motion": "C 45%, H 35%, N 20%; bends C₁₁H₁₀ON₄ groups"}, {"frequency_cm-1": 736, "symmetry": "B2", "area_percent_of_strongest": 1, "kinetic_energy_and_motion": "C 70%; bends C₁₁H₁₀ON₄ groups"}, {"frequency_cm-1": 739, "symmetry": "B1", "area_percent_of_strongest": "<1", "kinetic_energy_and_motion": "C 71%; bends C₁₁H₁₀ON₄ groups"}, {"frequency_cm-1": 796, "symmetry": "B1", "area_percent_of_strongest": "<1", "kinetic_energy_and_motion": "N 35%, H 31%, C 25%; bends C₁₁H₁₀ON₄ groups"}, {"frequency_cm-1": 800, "symmetry": "B2", "area_percent_of_strongest": "<1", "kinetic_energy_and_motion": "H 34%, N 32%, C 25%; bends C₁₁H₁₀ON₄ groups"}, {"frequency_cm-1": 842, "symmetry": "A2", "area_percent_of_strongest": "<1", "kinetic_energy_and_motion": "H 65%, C 30%; bends C₁₁H₁₀ON₄ groups"}, {"frequency_cm-1": 842, "symmetry": "A1", "area_percent_of_strongest": 1, "kinetic_energy_and_motion": "H 64%, C 31%; bends C₁₁H₁₀ON₄ groups"}, {"frequency_cm-1": 847, "symmetry": "B2", "area_percent_of_strongest": "<1", "kinetic_energy_and_motion": "H 48%, C 38%; bends C₁₁H₁₀ON₄ groups"}, {"frequency_cm-1": 849, "symmetry": "B1", "area_percent_of_strongest": "<1", "kinetic_energy_and_motion": "H 47%, C 40%; bends C₁₁H₁₀ON₄ groups"}, {"frequency_cm-1": 876, "symmetry": "B2", "area_percent_of_strongest": 2, "kinetic_energy_and_motion": "N 51%, C 35%"}, {"frequency_cm-1": 877, "symmetry": "B1", "area_percent_of_strongest": "<1", "kinetic_energy_and_motion": "N 50%, C 36%"}, {"frequency_cm-1": 928, "symmetry": "A2", "area_percent_of_strongest": 2, "kinetic_energy_and_motion": "H 52%, C 27%, N 19%; bends C₁₁H₁₀ON₄ groups"}, {"frequency_cm-1": 929, "symmetry": "A1", "area_percent_of_strongest": 12, "kinetic_energy_and_motion": "H 54%, C 26%, N 18%; bends C₁₁H₁₀ON₄ groups"}, {"frequency_cm-1": 932, "symmetry": "B2", "area_percent_of_strongest": "<1", "kinetic_energy_and_motion": "H 71%, C 28%; bends C₁₁H₁₀ON₄ groups"}, {"frequency_cm-1": 937, "symmetry": "B1", "area_percent_of_strongest": "<1", "kinetic_energy_and_motion": "H 70%, C 29%; bends C₁₁H₁₀ON₄ groups"}, {"frequency_cm-1": 938, "symmetry": "A1", "area_percent_of_strongest": 7, "kinetic_energy_and_motion": "H 34%, N 33%, C 31%; bends C₁₁H₁₀ON₄ groups"}, {"frequency_cm-1": 938, "symmetry": "A2", "area_percent_of_strongest": 1, "kinetic_energy_and_motion": "N 34%, C 32%, H 32%; bends C₁₁H₁₀ON₄ groups"}, {"frequency_cm-1": 966, "symmetry": "B1", "area_percent_of_strongest": "<1", "kinetic_energy_and_motion": "H 71%, C 28%; bends C₁₁H₁₀ON₄ groups"}, {"frequency_cm-1": 970, "symmetry": "B2", "area_percent_of_strongest": "<1", "kinetic_energy_and_motion": "H 70%, C 30%; bends C₁₁H₁₀ON₄ groups"}, {"frequency_cm-1": 970, "symmetry": "A1", "area_percent_of_strongest": "<1", "kinetic_energy_and_motion": "H 66%, C 29%; bends C₁₁H₁₀ON₄ groups"}, {"frequency_cm-1": 971, "symmetry": "A2", "area_percent_of_strongest": "<1", "kinetic_energy_and_motion": "H 70%, C 27%; bends C₁₁H₁₀ON₄ groups"}, {"frequency_cm-1": 1025, "symmetry": "A1", "area_percent_of_strongest": "<1", "kinetic_energy_and_motion": "H 74%, C 25%; bends C₁₁H₁₀ON₄ groups"}, {"frequency_cm-1": 1026, "symmetry": "A2", "area_percent_of_strongest": "<1", "kinetic_energy_and_motion": "H 74%, C 25%; bends C₁₁H₁₀ON₄ groups"}, {"frequency_cm-1": 1028, "symmetry": "B1", "area_percent_of_strongest": "<1", "kinetic_energy_and_motion": "H 75%, C 25%; bends C₁₁H₁₀ON₄ groups"}, {"frequency_cm-1": 1028, "symmetry": "B2", "area_percent_of_strongest": "<1", "kinetic_energy_and_motion": "H 75%, C 25%; bends C₁₁H₁₀ON₄ groups"}, {"frequency_cm-1": 1041, "symmetry": "A1", "area_percent_of_strongest": 28, "kinetic_energy_and_motion": "C 57%, N 20%"}, {"frequency_cm-1": 1045, "symmetry": "A2", "area_percent_of_strongest": 4, "kinetic_energy_and_motion": "C 72%"}, {"frequency_cm-1": 1047, "symmetry": "B1", "area_percent_of_strongest": 3, "kinetic_energy_and_motion": "C 84%; bends C₁₁H₁₀ON₄ groups"}, {"frequency_cm-1": 1047, "symmetry": "B2", "area_percent_of_strongest": "<1", "kinetic_energy_and_motion": "C 84%; bends C₁₁H₁₀ON₄ groups"}, {"frequency_cm-1": 1060, "symmetry": "A2", "area_percent_of_strongest": 1, "kinetic_energy_and_motion": "N 41%, C 30%, O 18%"}, {"frequency_cm-1": 1062, "symmetry": "A1", "area_percent_of_strongest": 25, "kinetic_energy_and_motion": "C 38%, N 36%, O 16%"}, {"frequency_cm-1": 1079, "symmetry": "B2", "area_percent_of_strongest": "<1", "kinetic_energy_and_motion": "H 41%, C 37%, N 22%"}, {"frequency_cm-1": 1080, "symmetry": "B1", "area_percent_of_strongest": 3, "kinetic_energy_and_motion": "H 41%, C 37%, N 22%"}, {"frequency_cm-1": 1082, "symmetry": "A1", "area_percent_of_strongest": 14, "kinetic_energy_and_motion": "H 44%, C 38%, N 18%"}, {"frequency_cm-1": 1084, "symmetry": "A2", "area_percent_of_strongest": "<1", "kinetic_energy_and_motion": "H 44%, C 32%, N 21%"}, {"frequency_cm-1": 1135, "symmetry": "B2", "area_percent_of_strongest": "<1", "kinetic_energy_and_motion": "H 68%, C 28%; bends C₁₁H₁₀ON₄ groups"}, {"frequency_cm-1": 1136, "symmetry": "B1", "area_percent_of_strongest": "<1", "kinetic_energy_and_motion": "H 68%, C 27%; bends C₁₁H₁₀ON₄ groups"}, {"frequency_cm-1": 1143, "symmetry": "A1", "area_percent_of_strongest": 1, "kinetic_energy_and_motion": "H 67%, C 26%; bends C₁₁H₁₀ON₄ groups"}, {"frequency_cm-1": 1144, "symmetry": "A2", "area_percent_of_strongest": "<1", "kinetic_energy_and_motion": "H 66%, C 25%; bends C₁₁H₁₀ON₄ groups"}, {"frequency_cm-1": 1207, "symmetry": "B1", "area_percent_of_strongest": "<1", "kinetic_energy_and_motion": "H 72%, C 25%; bends C₁₁H₁₀ON₄ groups"}, {"frequency_cm-1": 1209, "symmetry": "B2", "area_percent_of_strongest": 1, "kinetic_energy_and_motion": "H 73%, C 25%; bends C₁₁H₁₀ON₄ groups"}, {"frequency_cm-1": 1212, "symmetry": "A1", "area_percent_of_strongest": 3, "kinetic_energy_and_motion": "H 74%, C 24%; bends C₁₁H₁₀ON₄ groups"}, {"frequency_cm-1": 1219, "symmetry": "A2", "area_percent_of_strongest": 3, "kinetic_energy_and_motion": "H 74%, C 24%; bends C₁₁H₁₀ON₄ groups"}, {"frequency_cm-1": 1239, "symmetry": "B2", "area_percent_of_strongest": 1, "kinetic_energy_and_motion": "H 47%, C 45%"}, {"frequency_cm-1": 1241, "symmetry": "B1", "area_percent_of_strongest": 1, "kinetic_energy_and_motion": "H 48%, C 44%"}, {"frequency_cm-1": 1282, "symmetry": "B2", "area_percent_of_strongest": 1, "kinetic_energy_and_motion": "C 63%, H 24%; stretches C–N"}, {"frequency_cm-1": 1283, "symmetry": "B1", "area_percent_of_strongest": 2, "kinetic_energy_and_motion": "C 62%, H 25%; stretches C–N"}, {"frequency_cm-1": 1298, "symmetry": "A2", "area_percent_of_strongest": 4, "kinetic_energy_and_motion": "C 46%, H 42%"}, {"frequency_cm-1": 1303, "symmetry": "A1", "area_percent_of_strongest": 23, "kinetic_energy_and_motion": "C 45%, H 43%"}, {"frequency_cm-1": 1333, "symmetry": "A2", "area_percent_of_strongest": 3, "kinetic_energy_and_motion": "C 48%, N 32%, H 20%"}, {"frequency_cm-1": 1334, "symmetry": "A1", "area_percent_of_strongest": 7, "kinetic_energy_and_motion": "C 45%, N 31%, H 23%"}, {"frequency_cm-1": 1337, "symmetry": "B2", "area_percent_of_strongest": "<1", "kinetic_energy_and_motion": "C 53%, N 29%, H 18%"}, {"frequency_cm-1": 1337, "symmetry": "B1", "area_percent_of_strongest": "<1", "kinetic_energy_and_motion": "C 52%, N 28%, H 20%"}, {"frequency_cm-1": 1354, "symmetry": "A1", "area_percent_of_strongest": 1, "kinetic_energy_and_motion": "H 53%, C 40%; bends C₁₁H₁₀ON₄ groups"}, {"frequency_cm-1": 1356, "symmetry": "B1", "area_percent_of_strongest": 2, "kinetic_energy_and_motion": "H 57%, C 38%; bends C₁₁H₁₀ON₄ groups"}, {"frequency_cm-1": 1357, "symmetry": "B2", "area_percent_of_strongest": "<1", "kinetic_energy_and_motion": "H 59%, C 36%; bends C₁₁H₁₀ON₄ groups"}, {"frequency_cm-1": 1357, "symmetry": "A2", "area_percent_of_strongest": "<1", "kinetic_energy_and_motion": "H 59%, C 36%; bends C₁₁H₁₀ON₄ groups"}, {"frequency_cm-1": 1438, "symmetry": "A1", "area_percent_of_strongest": 1, "kinetic_energy_and_motion": "H 38%, C 34%, N 26%"}, {"frequency_cm-1": 1442, "symmetry": "B1", "area_percent_of_strongest": 2, "kinetic_energy_and_motion": "C 42%, H 35%, N 22%"}, {"frequency_cm-1": 1443, "symmetry": "B2", "area_percent_of_strongest": 1, "kinetic_energy_and_motion": "C 44%, H 35%, N 21%"}, {"frequency_cm-1": 1445, "symmetry": "A2", "area_percent_of_strongest": "<1", "kinetic_energy_and_motion": "H 38%, C 35%, N 27%"}, {"frequency_cm-1": 1501, "symmetry": "A1", "area_percent_of_strongest": "<1", "kinetic_energy_and_motion": "C 51%, H 41%"}, {"frequency_cm-1": 1501, "symmetry": "A2", "area_percent_of_strongest": "<1", "kinetic_energy_and_motion": "C 51%, H 40%"}, {"frequency_cm-1": 1505, "symmetry": "B2", "area_percent_of_strongest": "<1", "kinetic_energy_and_motion": "C 56%, H 36%"}, {"frequency_cm-1": 1506, "symmetry": "B1", "area_percent_of_strongest": "<1", "kinetic_energy_and_motion": "C 57%, H 36%"}, {"frequency_cm-1": 1540, "symmetry": "A2", "area_percent_of_strongest": "<1", "kinetic_energy_and_motion": "H 47%, C 34%, N 18%"}, {"frequency_cm-1": 1541, "symmetry": "A1", "area_percent_of_strongest": 3, "kinetic_energy_and_motion": "H 48%, C 33%, N 18%"}, {"frequency_cm-1": 1546, "symmetry": "B2", "area_percent_of_strongest": 2, "kinetic_energy_and_motion": "H 45%, C 32%, N 22%"}, {"frequency_cm-1": 1548, "symmetry": "B1", "area_percent_of_strongest": 1, "kinetic_energy_and_motion": "H 47%, C 31%, N 22%"}, {"frequency_cm-1": 1608, "symmetry": "A1", "area_percent_of_strongest": 9, "kinetic_energy_and_motion": "C 79%"}, {"frequency_cm-1": 1612, "symmetry": "B2", "area_percent_of_strongest": 3, "kinetic_energy_and_motion": "C 81%; stretches C–C"}, {"frequency_cm-1": 1614, "symmetry": "B1", "area_percent_of_strongest": 5, "kinetic_energy_and_motion": "C 81%; stretches C–C"}, {"frequency_cm-1": 1619, "symmetry": "A2", "area_percent_of_strongest": 4, "kinetic_energy_and_motion": "C 76%"}, {"frequency_cm-1": 1635, "symmetry": "A1", "area_percent_of_strongest": 3, "kinetic_energy_and_motion": "C 76%, H 17%; stretches C–C"}, {"frequency_cm-1": 1639, "symmetry": "B1", "area_percent_of_strongest": "<1", "kinetic_energy_and_motion": "C 79%; stretches C–C"}, {"frequency_cm-1": 1639, "symmetry": "A2", "area_percent_of_strongest": 10, "kinetic_energy_and_motion": "C 80%; stretches C–C"}, {"frequency_cm-1": 1640, "symmetry": "B2", "area_percent_of_strongest": 3, "kinetic_energy_and_motion": "C 78%, H 15%; stretches C–C"}, {"frequency_cm-1": 1720, "symmetry": "A2", "area_percent_of_strongest": 5, "kinetic_energy_and_motion": "C 65%, O 26%; stretches C–O"}, {"frequency_cm-1": 1724, "symmetry": "A1", "area_percent_of_strongest": 23, "kinetic_energy_and_motion": "C 67%, O 23%; stretches C–O"}, {"frequency_cm-1": 3163, "symmetry": "B2", "area_percent_of_strongest": 1, "kinetic_energy_and_motion": "H 92%; stretches C–H"}, {"frequency_cm-1": 3163, "symmetry": "A1", "area_percent_of_strongest": 6, "kinetic_energy_and_motion": "H 92%; stretches C–H"}, {"frequency_cm-1": 3163, "symmetry": "B1", "area_percent_of_strongest": 5, "kinetic_energy_and_motion": "H 92%; stretches C–H"}, {"frequency_cm-1": 3163, "symmetry": "A2", "area_percent_of_strongest": "<1", "kinetic_energy_and_motion": "H 92%; stretches C–H"}, {"frequency_cm-1": 3182, "symmetry": "B2", "area_percent_of_strongest": "<1", "kinetic_energy_and_motion": "H 92%; stretches C–H"}, {"frequency_cm-1": 3182, "symmetry": "B1", "area_percent_of_strongest": "<1", "kinetic_energy_and_motion": "H 92%; stretches C–H"}, {"frequency_cm-1": 3182, "symmetry": "A1", "area_percent_of_strongest": 6, "kinetic_energy_and_motion": "H 92%; stretches C–H"}, {"frequency_cm-1": 3182, "symmetry": "A2", "area_percent_of_strongest": "<1", "kinetic_energy_and_motion": "H 92%; stretches C–H"}, {"frequency_cm-1": 3186, "symmetry": "B1", "area_percent_of_strongest": "<1", "kinetic_energy_and_motion": "H 92%; stretches C–H"}, {"frequency_cm-1": 3186, "symmetry": "B2", "area_percent_of_strongest": "<1", "kinetic_energy_and_motion": "H 92%; stretches C–H"}, {"frequency_cm-1": 3187, "symmetry": "A2", "area_percent_of_strongest": 9, "kinetic_energy_and_motion": "H 92%; stretches C–H"}, {"frequency_cm-1": 3187, "symmetry": "A1", "area_percent_of_strongest": 19, "kinetic_energy_and_motion": "H 92%; stretches C–H"}, {"frequency_cm-1": 3193, "symmetry": "B2", "area_percent_of_strongest": 10, "kinetic_energy_and_motion": "H 91%; stretches C–H"}, {"frequency_cm-1": 3193, "symmetry": "B1", "area_percent_of_strongest": 3, "kinetic_energy_and_motion": "H 91%; stretches C–H"}, {"frequency_cm-1": 3193, "symmetry": "A1", "area_percent_of_strongest": 22, "kinetic_energy_and_motion": "H 91%; stretches C–H"}, {"frequency_cm-1": 3194, "symmetry": "A2", "area_percent_of_strongest": "<1", "kinetic_energy_and_motion": "H 91%; stretches C–H"}, {"frequency_cm-1": 3389, "symmetry": "B2", "area_percent_of_strongest": 2, "kinetic_energy_and_motion": "H 93%; stretches N–H"}, {"frequency_cm-1": 3389, "symmetry": "B1", "area_percent_of_strongest": "<1", "kinetic_energy_and_motion": "H 93%; stretches N–H"}, {"frequency_cm-1": 3398, "symmetry": "A1", "area_percent_of_strongest": 47, "kinetic_energy_and_motion": "H 93%; stretches N–H"}, {"frequency_cm-1": 3403, "symmetry": "A2", "area_percent_of_strongest": 2, "kinetic_energy_and_motion": "H 93%; stretches N–H"}], "optical_modes_by_where_symmetry_allows_them": {"Raman": "42A2", "Raman and infrared": "41A1 + 44B1 + 44B2"}, "mean_electronic_permittivity": 2.74}, "structure": {"cell": {"a": 9.725, "b": 17.949, "c": 15.838}, "sites": [["Zn", "8a", 0, 0, 0.0029], ["C", "8a", 0, 0, 0.3195], ["C", "16b", 0.0165, 0.3806, 0.0334], ["C", "16b", 0.0312, 0.1881, 0.5616], ["C", "16b", 0.0355, 0.2781, 0.1293], ["C", "16b", 0.0656, 0.1284, 0.8937], ["C", "16b", 0.1254, 0.4142, 0.0753], ["O", "8a", 0, 0, 0.3967], ["N", "16b", 0.1073, 0.4727, 0.7723], ["N", "16b", 0.1097, 0.0611, 0.9192], ["H", "16b", 0.0186, 0.3475, 0.4294], ["H", "16b", 0.0046, 0.2236, 0.1518], ["H", "16b", 0.0311, 0.0919, 0.48], ["H", "16b", 0.0897, 0.4577, 0.7112], ["H", "16b", 0.0866, 0.2182, 0.8058], ["Cl", "16b", 0.1165, 0.172, 0.3247]], "relaxed_in": "r²SCAN+rVV10", "starting_structure": "a measured one from the Crystallography Open Database"}, "ground_state": {"method": "r²SCAN+rVV10", "program": "dft", "energy_above_hull_meV_per_atom": 191, "magnetic_order": "none"}, "notes_on_the_results": {"notes": ["Its lines under 50 cm⁻¹ aren't counted among the strongest, in the shares or in the efficiencies. They lie close to the laser's own line, and their areas go nearly as the inverse square of an unsure frequency. As calculated, and in percent of the strongest line above 50 cm⁻¹, those areas are 31 at 34, 6 at 42 and 4 at 43 cm⁻¹.", "A spectrum might not resolve the strongest and the line at 72.0 cm⁻¹. As one line, they would have an efficiency of 163 × 10⁻⁹ per cm and steradian, but only vibrations that symmetry makes equal count as one line here.", "For the three strongest lines above 50 cm⁻¹, the sites with at least 15% of the kinetic energy are: Cl (26%), C6 (25%) and C2 (18%) in the A1 line at 72 cm⁻¹; C6 (35%), C2 (21%) and C5 (19%) in the B2 line at 56 cm⁻¹; H4 (93%) in the A1 line at 3398 cm⁻¹. An element's sites are numbered in the structure's order.", "Polar modes are given at their transverse frequencies, with only the Raman area that is scattered within about 15 cm⁻¹ of those. Their longitudinal and oblique waves scatter at other frequencies, up to 3412 cm⁻¹, and are left out of the lines, the total and the shares."]}, "run_times": {"this_property": ["r²SCAN+rVV10 finite-difference Γ-point phonons with their ground state (58 atoms, 16 k-points): 32 min on 16 vCPUs (Intel Xeon).", "r²SCAN DFPT permittivity and Born charges with their ground state (58 atoms, 16 k-points, further k-points of its own for the field's response): 38 s on 16 vCPUs (Intel Xeon).", "r²SCAN DFPT Raman tensors and χ⁽²⁾ with their ground state (58 atoms, 2×2×2 k-mesh, further k-points of its own for the field's response): 2.8 min on 16 vCPUs (Intel Xeon).", "Together these used 9.4 vCPU-hours."]}}